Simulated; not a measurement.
{"formula": "CaPbAc2O6", "space_group": "P2_1/c", "property": "orbital make-up of the electronic states", "method": {"name": "r²SCAN, with Löwdin's projections of the states", "program": "our DFT code", "known_error": "In our tests on 61 crystals, our DFT code and VASP agreed within 0.05 eV on a centre and 1 point on a share nine times in ten, but another choice of orbitals often changes a share by 10 to 60% of itself, and typically moves a centre by 0.1 eV, or by 0.3 for an early metal's d and 0.7 for a metal's p."}, "notes": ["Our DFT code projects the states on free atoms' orbitals, made orthogonal by Löwdin's method, and our own script averages over energy, so counts and shares are approximate.", "A shell's centre is the mean energy of the middle 80% of its filled states, over all its element's atoms, and its marks are the means around their 10% and 90% points. Its count includes its share of the bonds, so a formally empty shell has one too.", "What a shell has below the lowest energy that is counted, as in the 2s bands of N, O and F, is left out, so its count can be short.", "Energies are from the valence-band top, and states are counted down to −12 eV, or −17 for Pb 6s. A shell may have gaps between its marks, so its centre is a mean and needn't be a level. Weight in a distant band can pull a mark far out, and the centre too.", "The shares of the highest filled and the lowest empty state are means over any states that are degenerate with them. Those within 0.3 eV can differ, since a flatter band nearby can outweigh that state.", "The rest of the states lies in shells that aren't named, such as most elements' outer s, or in no orbital, as between the atoms. At the lowest empty state it is so large that the named shells are a poor description. Most metals' empty p shells aren't projected on, so their neighbours' counts and shares take in part of that weight.", "The empty d shell of Ca is projected on for the shares, and not for the counts.", "The d shells of Ca and Ac are wide enough to take in part of the neighbours' states, so their weight in the filled states can be too high.", "The f shell of Ac is empty in the free atom, so its count is mixed in from other states, and its weight in the filled states depends much on the projection.", "These states are calculated without spin–orbit coupling, which would split Pb 6p.", "The remaining notes are on the crystal's structure and ground state.", "The gap in r²SCAN is typically 20 to 30% too narrow, by our tests."], "structure": {"cell": {"a": 5.96, "b": 6.177, "c": 10.421, "beta": 124.87}, "sites": [["Ca", "2a", 0, 0, 0], ["Pb", "2d", 0.5, 0, 0.5], ["Ac", "4e", 0.264, 0.0529, 0.7494], ["O", "4e", 0.1467, 0.0458, 0.258], ["O", "4e", 0.2623, 0.6926, 0.0564], ["O", "4e", 0.3722, 0.2076, 0.0617]], "relaxed_in": "r²SCAN", "starting_structure": "a calculated one from the Alexandria database"}, "values": {"filled_shells": {"Pb 6s": {"electrons_per_atom": 0.8, "centre_eV": -6.51, "lower_mark_eV": -6.7, "upper_mark_eV": -6.4}, "Pb 6p": {"electrons_per_atom": 0.9, "centre_eV": -2.96, "lower_mark_eV": -3.3, "upper_mark_eV": -2.2}, "Ac 6d": {"electrons_per_atom": 1.1, "centre_eV": -1.91, "lower_mark_eV": -3.7, "upper_mark_eV": -0.9}, "Ac 5f": {"electrons_per_atom": 0.4, "centre_eV": -1.51, "lower_mark_eV": -4.5, "upper_mark_eV": -0.5}, "O 2p": {"electrons_per_atom": 4.9, "centre_eV": -1.37, "lower_mark_eV": -3.2, "upper_mark_eV": -0.4}}, "shares_within_0.3_eV_of_the_valence_band_top_percent": {"O 2p": 92, "Ac 6d": 1, "Ac 5f": 1, "Ca 3d": 1, "the rest": 5}, "shares_within_0.3_eV_of_the_conduction_band_bottom_percent": {"O 2p": 37, "Pb 6s": 26, "Ac 5f": 1, "Ac 6d": 1, "the rest": 34}, "shares_of_the_highest_filled_state_percent": {"O 2p": 93, "Ac 6d": 1, "the rest": 6}, "shares_of_the_lowest_empty_state_percent": {"O 2p": 33, "Pb 6s": 23, "Ac 5f": 1, "the rest": 43}}, "ground_state": {"method": "r²SCAN", "program": "our DFT code", "energy_above_hull_meV_per_atom": 0, "magnetic_order": "none"}, "run_times": {"this_property": ["Our DFT code, r²SCAN single point with density of states, 2 runs (20 atoms, 60 k-points, 630-point k-mesh for the density of states): 96 s to 2.0 min each on 16 vCPUs (Intel Xeon).", "Of these, the runs added for the analysis of the shells (methods run: r²SCAN) used 31 vCPU-minutes.", "Of these, the runs added for the analysis of the band edges (methods run: r²SCAN) used 26 vCPU-minutes.", "A calculation may also rest on runs that weren't added for it."]}}